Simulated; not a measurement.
{"formula": "La3PdAu3", "space_group": "Imm2", "property": "relaxed structure and formation energy", "method": {"name": "r²SCAN", "program": "our DFT code", "known_error": "On alloys and other crystals with few anions or none in our tests, it missed measured formation enthalpies by 0.05 eV per atom and volumes by 1.5% on average. Its competing phases and elements may have used any of our builds. Put on one zero, their energies agreed within 0.13 meV per atom in nine of ten, but about one magnetic run in fifty ended in another state."}, "notes": ["A learned potential took the relaxation's first steps, and DFT finished it. No distortion of lower symmetry was looked for, except any that an order of spins or orbitals brings, so the crystal may be unstable against one.", "The values with spin–orbit coupling rest on a further run, with no atom moved. All the others leave it out. In our tests on six compounds, our DFT code and VASP differed by 0.01 eV per atom on average in the coupling's effect on the formation energy.", "The hull is built from a list of measured and predicted phases of these elements, in the same method. Most of those were relaxed by a learned potential and then loosely by DFT, which in a few left the potential's cell as it was.", "In our tests the cohesive energies of 22 transition metals missed by 0.4 eV per atom on average, and a compound carries its elements' errors in proportion.", "The states at the Fermi level are averaged over about 0.1 eV.", "A label such as La1 counts that element's sites, in the structure's order.", "The formation energy is relative to double hcp La, fcc Pd (ferromagnetic in r²SCAN, unlike the real metal; the moments lower that metal by about 10 meV per Pd atom) and fcc Au.", "Our list of phases has no other structure of this formula, so none was compared."], "values": {"formation_energy_eV_per_atom": -0.889, "energy_above_hull_meV_per_atom": 12, "cohesive_energy_eV_per_atom": 4.63, "band_gap_eV": 0.0, "states_at_fermi_level_per_eV_per_atom": 0.73, "unenhanced_sommerfeld_coefficient_mJ_per_K2_per_mol_of_atoms": 1.71, "density_g_per_cm3": 10.08, "volume_Å3_per_atom": 26.22, "magnetic_order": "none", "formation_energy_with_spin_orbit_eV_per_atom": -0.906, "band_gap_with_spin_orbit_eV": 0.0, "states_at_fermi_level_with_spin_orbit_per_eV_per_atom": 0.73, "dimensions_of_bonding": 3, "is_polar": true, "nearest_neighbours_Å": {"Pd–Au": 2.67, "Au–Au": 2.93, "La–Pd": 2.96, "La–Au": 3.09}, "neighbours": {"La1": "2 Pd at 2.96 Å, 5 Au (4 at 3.09 and 1 at 3.33 Å) and 2 La at 4.01 Å", "La2": "7 Au (4 at 3.09, 2 at 3.10 and 1 at 3.31 Å) and 2 La at 4.01 Å", "La3": "4 Pd at 3.32 Å, 8 Au (4 at 3.33, 2 at 3.59 and 2 at 3.75 Å) and 2 La at 4.01 Å", "Pd": "3 Au (1 at 2.67 and 2 at 2.83 Å) and 6 La (2 at 2.96 and 4 at 3.32 Å)", "Au1": "2 Pd at 2.83 Å and 7 La (4 at 3.09, 1 at 3.31 and 2 at 3.59 Å)", "Au2": "2 Au at 2.93 Å and 7 La (4 at 3.09, 1 at 3.33 and 2 at 3.75 Å)", "Au3": "1 Pd at 2.67 Å, 2 Au at 2.93 Å and 6 La (2 at 3.10 and 4 at 3.33 Å)"}, "lowest_mixture_of_other_formulas": [{"formula": "La2PdAu2", "space_group": "C2/m", "share_of_atoms": 0.714, "formation_energy_eV_per_atom": -0.901, "structure_is_from": "OQMD"}, {"formula": "LaAu", "space_group": "Cmcm", "share_of_atoms": 0.286, "formation_energy_eV_per_atom": -0.9, "structure_is_from": "the Materials Project"}], "energy_above_that_mixture_meV_per_atom": 12}, "structure": {"cell": {"a": 4.005, "b": 4.579, "c": 20.016}, "sites": [["La", "2a", 0, 0, 0], ["La", "2a", 0, 0, 0.3606], ["La", "2b", 0, 0.5, 0.175], ["Pd", "2b", 0, 0.5, 0.609], ["Au", "2a", 0, 0, 0.526], ["Au", "2a", 0, 0, 0.8336], ["Au", "2b", 0, 0.5, 0.7424]], "relaxed_in": "r²SCAN", "before_relaxation": {"source": "a calculated one from the Alexandria database", "space_group": "Imm2", "cell": {"a": 3.976, "b": 4.623, "c": 20.171}, "sites": [["La", "2a", 0, 0, 0], ["La", "2a", 0, 0, 0.3623], ["La", "2b", 0, 0.5, 0.1749], ["Pd", "2b", 0, 0.5, 0.6101], ["Au", "2a", 0, 0, 0.5267], ["Au", "2a", 0, 0, 0.8347], ["Au", "2b", 0, 0.5, 0.7436]]}}, "notes_on_the_results": {"notes": ["The relaxed crystal is itself among the listed phases, one from Alexandria.", "No lower state came from starting with parallel or opposed spins."]}, "run_times": {"relaxation_and_ground_state": ["The learned potential PET-MAD, first guess at the structure, which DFT may not use (7 atoms): 10 s on 4 vCPUs (AMD EPYC).", "Our DFT code, r²SCAN single point, 9 runs (7 atoms): from 18 s (200 k-points, light settings) to 37 s (200 k-points, spin-polarised, light settings) on 4 vCPUs (AMD EPYC), summing to 4.7 min.", "Our DFT code, r²SCAN single point, 2 runs (14 atoms, 100 k-points, spin-polarised, light settings): 18 to 22 s each on 16 vCPUs (AMD EPYC).", "Our DFT code, r²SCAN relaxation, 2 runs (7 atoms): 16 s (200 k-points, 6 steps) and 23 s (480 k-points, 5 steps) on 16 vCPUs (AMD EPYC).", "Our DFT code, r²SCAN single point with band energies (7 atoms, 240 k-points, bands at 239 k-points): 25 s on 16 vCPUs (AMD EPYC).", "Our DFT code, r²SCAN single point with density of states (7 atoms, 147 k-points, 1,176-point k-mesh for the density of states): 16 s on 16 vCPUs (AMD EPYC).", "Our DFT code, r²SCAN+SOC single point with density of states (7 atoms, 147 k-points, 1,176-point k-mesh for the density of states): 47 s on 16 vCPUs (AMD EPYC).", "Together these used 64 vCPU-minutes."]}}